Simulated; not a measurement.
{"formula": "Ba3Sn2P4", "space_group": "P2_1/c", "property": "self-trapping of a carrier as a small polaron", "of": {"carrier": "hole"}, "method": {"name": "r²SCAN+rVV10 supercell at one k-point, searched from several distortions in PBEsol, with the carrier's self-interaction avoided by taking its energy from an orbital of the distorted, neutral cell and its forces from a run with a twentieth of it, and corrected for the cell's size", "program": "VASP 6.6.1, with our DFT code for the permittivities, and pydefect 0.10.1 for the correction", "known_error": "In 34 cases in oxides and halides, of which only three were free holes, it agreed with measurement on whether a carrier traps itself."}, "notes": ["Only a few of the crystal's bonds and sites were distorted, so a trap elsewhere isn't ruled out.", "The values leave out spin–orbit coupling."], "caution": "Some of these results are doubtful; see the notes after them.", "structure": {"cell": {"a": 7.906, "b": 19.331, "c": 7.878, "beta": 112.82}, "sites": [["Ba", "4e", 0.1813, 0.1955, 0.0515], ["Ba", "4e", 0.233, 0.0614, 0.5481], ["Ba", "4e", 0.2968, 0.688, 0.9302], ["Sn", "4e", 0.2276, 0.5055, 0.5542], ["Sn", "4e", 0.3542, 0.6203, 0.413], ["P", "4e", 0.0268, 0.5571, 0.7099], ["P", "4e", 0.0694, 0.6793, 0.1989], ["P", "4e", 0.4421, 0.1897, 0.8166], ["P", "4e", 0.4688, 0.072, 0.2811]], "relaxed_in": "r²SCAN+rVV10", "starting_structure": "a measured one from the Crystallography Open Database"}, "values": {"trapping_energy_eV": 0.0}, "ground_state": {"method": "r²SCAN+rVV10", "program": "our DFT code", "energy_above_hull_meV_per_atom": 0, "magnetic_order": "none"}, "notes_on_the_results": {"notes": ["The supercell has 108 atoms, and its images lie 13.1 Å apart. In that cell, at one mean-value k-point, away from Γ, VASP relaxed five starting distortions with PBEsol, and then with r²SCAN+rVV10 the lowest that stayed localised and the likeliest that didn't. In r²SCAN+rVV10, at that k-point, the undistorted cell's highest filled orbital is 64% on P, 23% on Sn and 12% on Ba, counting only what lies within spheres about the atoms.", "No self-trapped hole was found. Held on and around one Sn (one with 3 P and 1 Sn neighbours), it costs 0.05 eV more than a free hole at the valence-band top, and is on the verge of spreading out. So the trapping energy is given as 0, though that cost is within this method's error. A large polaron, wider than the cell, isn't ruled out.", "A starting distortion around a single atom was calculated for P, and for no other element. A lower state may have been missed, since the starting structures covered none of the two sites of Sn and three of the four sites of P.", "The remaining notes are on the crystal's structure and ground state.", "At its size, the gap in r²SCAN+rVV10 is typically 20 to 40% too narrow, by our tests, and can be under half the real one."]}, "run_times": {"this_property": ["Our DFT code, r²SCAN single point (36 atoms, 10 k-points): 37 s on 4 vCPUs (AMD EPYC).", "Our DFT code, r²SCAN single point (36 atoms, 48 k-points): 29 s on 16 vCPUs (AMD EPYC).", "Our DFT code, r²SCAN single point with band energies, 3 runs (36 atoms, 10 k-points): from 17 s (bands at 10 k-points) to 42 s (bands at 43 k-points) on 16 vCPUs (AMD EPYC), summing to 78 s.", "Our DFT code, r²SCAN DFPT Γ-point phonons, permittivity and Born charges with their ground state (36 atoms, 24 k-points, further k-points of its own for the field's response): 8.5 min on 16 vCPUs (AMD EPYC).", "pydefect, finite-size charge corrections, 5 runs: 2 to 6 s each on 4 vCPUs (AMD EPYC), summing to 18 s."]}}